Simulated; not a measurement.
{"formula": "Ag2Mn3O8", "space_group": "C2/m", "property": "relaxed structure and formation energy", "method": {"name": "r²SCAN+U (U = 1.7 eV on Mn)", "program": "dft", "known_error": "On oxides and halides with a U in our tests, it missed measured formation enthalpies by 0.03 eV per atom and volumes by 1% on average. Its competing phases and elements may have used any of our builds. Put on one zero, their energies agreed within 0.13 meV per atom in nine of ten, but about one magnetic run in fifty ended in another state."}, "notes": ["DFT took every step of the relaxation. No distortion of lower symmetry was looked for, except any that an order of spins or orbitals brings, so the crystal may be unstable against one.", "The hull is built from a list of measured and predicted phases of these elements, in the same method. Most of those were relaxed by a learned potential and then loosely by DFT, which in a few left the potential's cell as it was.", "The energies of the metals with a U, and of O₂, F₂ and Cl₂, each have a shift that is fitted to measured formation enthalpies.", "A label such as Mn1 counts that element's sites, in the structure's order.", "The formation energy is relative to fcc Ag, Mn's fitted energy and O₂'s fitted energy.", "Our list of phases has no other structure of this formula, so none was compared.", "r²SCAN+U can choose the wrong magnetic order, or give one to a crystal that really has none."], "caution": "Some of these results are doubtful; see the notes after them.", "values": {"formation_energy_eV_per_atom": -1.305, "energy_above_hull_meV_per_atom": 36, "band_gap_eV": 0.0, "states_at_fermi_level_per_eV_per_atom": 0.21, "unenhanced_sommerfeld_coefficient_mJ_per_K2_per_mol_of_atoms": 0.49, "density_g_per_cm3": 5.77, "volume_Å3_per_atom": 11.26, "magnetic_order": "ferrimagnetic", "kind_of_order_is_decided_in_this_method": true, "net_moment_μB_per_formula_unit": 7.0, "dimensions_of_bonding": 3, "is_polar": false, "nearest_neighbours_Å": {"Mn–O": 1.85, "Ag–O": 2.15}, "neighbours": {"Ag": "6 O at 2.15 to 2.43 Å [AgO₆ trigonal prism]", "Mn1": "6 O (4 at 1.90 and 2 at 1.91 Å) [MnO₆ octahedron, angles 83 to 97°]", "Mn2": "6 O (2 at 1.85, 2 at 1.89 and 2 at 1.97 Å) [MnO₆ octahedron, angles 81 to 99°]", "O1": "3 Mn (1 at 1.91 and 2 at 1.97 Å) and 1 Ag at 2.36 Å", "O2": "2 Mn at 1.85 Å (98° apart) and 1 Ag at 2.15 Å", "O3": "2 Mn at 1.89 and 1.90 Å (99° apart) and 2 Ag at 2.23 and 2.43 Å"}, "shortest_distances_of_other_pairs_Å": {"Mn–Mn": 2.8, "Ag–Mn": 3.29, "Ag–Ag": 3.56}, "lowest_mixture_of_other_formulas": [{"formula": "MnO2", "space_group": "P4_2/mnm", "share_of_atoms": 0.692, "formation_energy_eV_per_atom": -1.836, "structure_is_from": "the Materials Project"}, {"formula": "AgO", "space_group": "P2_1/c", "share_of_atoms": 0.308, "formation_energy_eV_per_atom": -0.23, "structure_is_from": "the Materials Project"}], "energy_above_that_mixture_meV_per_atom": 36}, "structure": {"cell": {"a": 10.881, "b": 5.775, "c": 4.945, "beta": 109.57}, "sites": [["Ag", "4i", 0.2809, 0, 0.8227], ["Mn", "2a", 0, 0, 0], ["Mn", "4h", 0, 0.258, 0.5], ["O", "4i", 0.0959, 0, 0.4029], ["O", "4i", 0.3973, 0, 0.5467], ["O", "8j", 0.103, 0.2218, 0.8901]], "relaxed_in": "r²SCAN+U (U = 1.7 eV on Mn)", "before_relaxation": {"source": "a calculated one from the Alexandria database", "space_group": "C2/m", "cell": {"a": 11.013, "b": 5.902, "c": 5.05, "beta": 108.99}, "sites": [["Ag", "4i", 0.2819, 0, 0.8324], ["Mn", "2a", 0, 0, 0], ["Mn", "4h", 0, 0.2569, 0.5], ["O", "4i", 0.0953, 0, 0.4008], ["O", "4i", 0.3977, 0, 0.5518], ["O", "8j", 0.1044, 0.2206, 0.8878]]}}, "notes_on_the_results": {"notes": ["The states at the Fermi level are averaged over about 0.1 eV. Its bands overlap so little that this average may be what gives it most of them, so they and the Sommerfeld coefficient are only rough.", "Through its 6 O, Ag shares edges with 2 Ag and 3 Mn, and corners with 7 Mn. Through its 6 O, Mn1 shares edges with 2 Ag and 4 Mn, and corners with 6 Ag. Through its 6 O, Mn2 shares edges with 2 Ag and 4 Mn, and corners with 4 Ag.", "Started from a learned potential's guess instead, DFT relaxes the crystal into another form, which isn't clearly lower.", "Occupations of the d shells' natural orbitals, out of 1 for each spin, with U = 1.7 eV on Mn: Mn1, majority 0.99 × 2, 0.98, 0.54, 0.52 and minority 0.32, 0.31, 0.13, 0.10 × 2; Mn2, majority 0.99, 0.98, 0.97, 0.53, 0.51 and minority 0.32, 0.31, 0.15, 0.12, 0.11.", "The electrons with a U may settle in several states, and this is the lowest that a search found in this cell.", "It has no gap, as the valence and conduction bands overlap, by at least 0.13 eV.", "The crystal comes out as a metal with its U, which suits insulators: a U favours moments, and an order of charges or orbitals that would open a gap can be missed."]}, "run_times": {"relaxation_and_ground_state": ["The learned potential PET-OMat, first guess at the structure, which DFT may not use (13 atoms): 11 s on 4 vCPUs (AMD EPYC).", "r²SCAN+U single point, 2 runs (13 atoms, spin-polarised): 4.5 min (60 k-points) and 4.9 min (72 k-points) on 4 vCPUs (Intel Xeon).", "r²SCAN+U single point, 13 runs (spin-polarised, light settings): from 19 s (13 atoms, 189 k-points) to 3.5 min (26 atoms, 108 k-points) on 16 vCPUs (AMD EPYC), summing to 19 min.", "r²SCAN+U single point (26 atoms, 120 k-points, spin-polarised, light settings): 2.7 min on 32 vCPUs (AMD EPYC).", "r²SCAN+U search for the lowest filling of the orbitals, 4 runs (13 atoms, 24 k-points, spin-polarised, light settings): 13 to 15 s each on 4 vCPUs, summing to 55 s.", "r²SCAN+U single point, 24 runs (13 atoms): from 10 s (48 k-points, spin-polarised, light settings) to 45 s (60 k-points, spin-polarised) on 4 vCPUs, summing to 8.3 min.", "r²SCAN+U single point, 64 runs (spin-polarised): from 7 s (13 atoms, 189 k-points, light settings) to 93 s (26 atoms, 384 k-points) on 16 vCPUs, summing to 24 min.", "r²SCAN+U relaxation, 10 runs (spin-polarised): from 16 s (13 atoms, 120 k-points, 6 steps) to 66 s (26 atoms, 144 k-points, 7 steps) on 16 vCPUs (AMD EPYC), summing to 5.5 min.", "r²SCAN+U single point, with its SCF unconverged (26 atoms, 120 k-points, spin-polarised, light settings): 4.8 min on 16 vCPUs (AMD EPYC).", "r²SCAN+U single point with band energies, 5 runs (13 atoms, 640 k-points, spin-polarised): from 19 s (bands at 15 k-points) to 35 s (bands at 429 k-points) on 16 vCPUs (AMD EPYC), summing to 2.0 min.", "Together these used 17 vCPU-hours."]}}